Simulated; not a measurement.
{"formula": "ZnMoTeO6", "space_group": "P2_12_12", "property": "orbital make-up of the electronic states", "method": {"name": "r²SCAN+rVV10, with Löwdin's projections of the states", "program": "our DFT code", "known_error": "In our tests on 61 crystals, our DFT code and VASP agreed within 0.05 eV on a centre and 1 point on a share nine times in ten, but another choice of orbitals often changes a share by 10 to 60% of itself, and typically moves a centre by 0.1 eV, or by 0.3 for an early metal's d and 0.7 for a metal's p."}, "notes": ["Our DFT code projects the states on free atoms' orbitals, made orthogonal by Löwdin's method, and our own script averages over energy, so counts and shares are approximate.", "A shell's centre is the mean energy of the middle 80% of its filled states, over all its element's atoms, and its marks are the means around their 10% and 90% points. Its count includes its share of the bonds, so a formally empty shell has one too.", "What a shell has below the lowest energy that is counted, as in the 2s bands of N, O and F, is left out, so its count can be short.", "In our tests against measurement (in arXiv:1505.05245 and arXiv:2007.11150), r²SCAN put the d states of Zn and Cd 1.6 to 3.2 eV too high.", "Energies are from the valence-band top, and states are counted down to −12 eV, or −17 for Zn 3d and Te 5s. A shell may have gaps between its marks, so its centre is a mean and needn't be a level. Weight in a distant band can pull a mark far out, and the centre too.", "The shares of the highest filled and the lowest empty state are means over any states that are degenerate with them. Those within 0.3 eV can differ, since a flatter band nearby can outweigh that state.", "The rest of the states lies in shells that aren't named, such as most elements' outer s, or in no orbital, as between the atoms. Most metals' empty p shells aren't projected on, so their neighbours' counts and shares take in part of that weight.", "These states are calculated without spin–orbit coupling, which would split Te 5p.", "The remaining notes are on the crystal's structure and ground state.", "In a wide-gap oxide of Ti, V, Nb, Ta, Mo or W, the gap in r²SCAN+rVV10 is typically 0 to 15% below the measured edge of absorption, by our tests."], "structure": {"cell": {"a": 5.019, "b": 5.241, "c": 8.812}, "sites": [["Zn", "2a", 0, 0, 0.0237], ["Mo", "2b", 0, 0.5, 0.6892], ["Te", "2b", 0, 0.5, 0.2478], ["O", "4c", 0.1523, 0.2845, 0.5722], ["O", "4c", 0.2238, 0.6745, 0.1072], ["O", "4c", 0.2367, 0.1772, 0.2068]], "relaxed_in": "r²SCAN+rVV10", "starting_structure": "a measured one from the Crystallography Open Database"}, "values": {"filled_shells": {"Zn 3d": {"electrons_per_atom": 9.9, "centre_eV": -4.05, "lower_mark_eV": -5.1, "upper_mark_eV": -2.1}, "Mo 4d": {"electrons_per_atom": 3.4, "centre_eV": -4.12, "lower_mark_eV": -5.8, "upper_mark_eV": -2.3}, "Te 5s": {"electrons_per_atom": 1.4, "centre_eV": -7.65, "lower_mark_eV": -9.9, "upper_mark_eV": -0.3}, "Te 5p": {"electrons_per_atom": 1.8, "centre_eV": -4.21, "lower_mark_eV": -6.3, "upper_mark_eV": -0.7}, "O 2p": {"electrons_per_atom": 4.9, "centre_eV": -2.7, "lower_mark_eV": -5.6, "upper_mark_eV": -0.7}}, "shares_within_0.3_eV_of_the_valence_band_top_percent": {"O 2p": 71, "Te 5s": 11, "Te 5p": 9, "Zn 3d": 4, "Mo 4d": 2, "the rest": 3}, "shares_within_0.3_eV_of_the_conduction_band_bottom_percent": {"Mo 4d": 50, "O 2p": 29, "Te 5p": 14, "the rest": 7}, "shares_of_the_highest_filled_state_percent": {"O 2p": 69, "Te 5s": 14, "Te 5p": 12, "Zn 3d": 2, "Mo 4d": 1, "the rest": 3}, "shares_of_the_lowest_empty_state_percent": {"Mo 4d": 47, "O 2p": 26, "Te 5p": 19, "the rest": 9}}, "ground_state": {"method": "r²SCAN+rVV10", "program": "our DFT code", "energy_above_hull_meV_per_atom": 13, "magnetic_order": "none"}, "run_times": {"this_property": ["Our DFT code, r²SCAN+rVV10 single point with density of states (18 atoms, 75 k-points, 847-point k-mesh for the density of states): 28 s on 16 vCPUs (AMD EPYC)."]}}